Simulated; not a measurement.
{"formula": "Ba3Mn2S7", "space_group": "I4/mmm", "property": "lattice thermal conductivity", "of": {"temperature_K": 300}, "method": {"name": "the phonons' Boltzmann equation with three-phonon, four-phonon and isotope scattering but none by electrons or spins, and wave-like tunnelling between branches, on forces from r²SCAN", "program": "The DFT code, phono3py 4.13 and FourPhonon 1.3, with our own scripts for the force constants", "known_error": "In our test on six metals, against the lattice's part in published calculations that have the electrons' scattering, three came within 15% and three were about 2 to 4 times too high, and four carbides and nitrides that we checked for their high values were 4 to 9 times too high."}, "notes": ["The crystal is taken as perfectly ordered, and any mixing of its elements on one kind of site, as in a solid solution, would usually lower the conductivity, and greatly if their masses differ widely.", "The conductivity is a mean over directions, for the perfect lattice as it is at 0 K, whether or not that survives to this temperature.", "The force constants were fitted to the forces in 76 randomly displaced supercells, without the long-range forces of Born charges, which need a gap.", "The forces are those of the ferromagnetic state that was calculated, at 0 K. Heat that the spins carry is left out, and so is their scattering of phonons. That scattering would lower the lattice's part, above all where the spins are disordered.", "In r²SCAN the crystal has no gap, or one of under 0.1 eV. Heat that electrons carry, which is most of a good metal's, is left out, and so is their scattering of phonons. In our test, InAs, InSb and black phosphorus, whose calculated gaps are under 0.1 eV, came within 13% of their measured conductivities. Cu, TiC and θ-TaN came within 15% of the lattice's part in published calculations that have that scattering, but W was 4 times as high. Al was about 2 to 3.5 times as high as published even without it. TiN, HfN, TaC and NbC, which were checked for their high values, were 4 to 9 times as high as published lattice parts.", "The strongest bonds set the cubic forces' share, which says little of a loosely held atom.", "The carriers' medians are weighted by the heat that each mode carries, and that of the free path needn't be the product of the other two. These medians follow whichever modes still carry the heat, so more scattering can raise them.", "The carriers' speed along a direction is only its part that way, and the figures that name no direction are of the mean.", "Branches are counted from the lowest at each wavevector.", "The phonons' mesh has 726 wavevectors, and a listed mode's share of the heat is that of all its equivalent wavevectors together. The modes nearest Γ also stand for the longer waves that the mesh misses, so their shares, and those of the lowest frequencies, depend on the mesh.", "Tunnelling between branches is in the conductivity, and is left out of the shares of the heat and of the medians.", "An element's sites are numbered in the order in which the structure lists them.", "The heat capacity and the diffusivity too are the vibrations' alone.", "The supercells' electrons are smeared by 0.2 eV, which weakens any anomaly that comes from the Fermi surface.", "Wavevectors q are in the reciprocal axes of the conventional cell.", "The remaining notes are on the crystal's structure and ground state.", "Without a U, r²SCAN can turn an insulating sulfide or selenide with moments into a metal, as r²SCAN did GaV₄S₈ in our tests, though most such metals had no gap in HSE06 either.", "r²SCAN can give a metal moments that are too large, or that the real one lacks, and can choose the wrong order."], "caution": "Some of these results are doubtful; see the notes after them.", "values": {"conductivity_W_per_m_K": 0.97, "conductivity_by_axis_W_per_m_K": {"a": 1.2, "b": 1.2, "c": 0.57}, "isotopically_pure_conductivity_W_per_m_K": 0.98, "conductivity_in_100_nm_grains_W_per_m_K": 0.87, "conductivity_by_axis_within_one_100_nm_grain_W_per_m_K": {"a": 1.1, "b": 1.1, "c": 0.48}, "frequency_below_which_heat_is_carried_in_100_nm_grains_cm-1": {"50%": 59, "90%": 196}, "percent_of_heat_by_the_lowest_three_branches_in_100_nm_grains": 47, "lattice_thermal_diffusivity_mm2_per_s": 0.59, "isochoric_heat_capacity_MJ_per_m3_K": 1.66, "heat_carriers": {"median_free_path_nm": 4.3, "median_speed_km_per_s": 1.9, "median_lifetime_ps": 2.5, "percent_of_heat_capacity_that_carries_half_the_heat": 2.2}, "heat_carriers_along_the_best_direction": {"median_speed_km_per_s": 1.5, "median_lifetime_ps": 2.3, "percent_of_heat_capacity_that_carries_half_the_heat": 2.2}, "heat_carriers_along_the_worst_direction": {"median_speed_km_per_s": 1.7, "median_lifetime_ps": 4.0, "percent_of_heat_capacity_that_carries_half_the_heat": 0.18}, "frequency_below_which_heat_is_carried_cm-1": {"50%": 51, "90%": 192}, "percent_of_heat_by_frequency_cm-1": {"0 to 25": 19, "25 to 50": 29, "50 to 75": 18, "75 to 100": 4, "100 to 125": 6, "125 to 150": 3, "150 to 175": 7, "175 to 200": 6, "200 to 225": 2, "225 to 250": 3, "over 250": 2}, "percent_of_heat_by_branch": {"1": 23, "2": 15, "3": 16, "4": 5, "5": 5, "6": 2, "7 to 36": 35}, "modes_that_carry_the_most_heat": [{"branch": 3, "at": "q = (1/11, 0, 1/3)", "equivalent_wavevectors": 8, "frequency_cm-1": 33, "speed_km_per_s": 3.9, "lifetime_ps": 10.0, "percent_of_heat": 5.2}, {"branch": 1, "at": "q = (1/11, 0, 0)", "equivalent_wavevectors": 4, "frequency_cm-1": 14, "speed_km_per_s": 2.2, "lifetime_ps": 28, "percent_of_heat": 3.1}, {"branch": 1, "at": "q = (1/11, 0, 1/3)", "equivalent_wavevectors": 8, "frequency_cm-1": 18, "speed_km_per_s": 2.3, "lifetime_ps": 16, "percent_of_heat": 3.0}, {"branch": 3, "at": "q = (1/11, 0, 0)", "equivalent_wavevectors": 4, "frequency_cm-1": 28, "speed_km_per_s": 4.0, "lifetime_ps": 7.7, "percent_of_heat": 2.8}, {"branch": 2, "at": "q = (1/11, 0, 0)", "equivalent_wavevectors": 4, "frequency_cm-1": 16, "speed_km_per_s": 2.5, "lifetime_ps": 19, "percent_of_heat": 2.6}, {"branch": 3, "at": "q = (1/11, 1/11, 1/3)", "equivalent_wavevectors": 8, "frequency_cm-1": 42, "speed_km_per_s": 3.5, "lifetime_ps": 6.5, "percent_of_heat": 2.4}, {"branch": 2, "at": "q = (0, 0, 1/3)", "equivalent_wavevectors": 2, "frequency_cm-1": 9, "speed_km_per_s": 1.9, "lifetime_ps": 79, "percent_of_heat": 2.0}, {"branch": 1, "at": "q = (0, 0, 1/3)", "equivalent_wavevectors": 2, "frequency_cm-1": 9, "speed_km_per_s": 1.9, "lifetime_ps": 79, "percent_of_heat": 2.0}], "heat_capacity_weighted_anharmonic_linewidth_percent_of_frequency": 6.8, "cubic_forces_at_classical_thermal_displacements_percent_of_harmonic": 25, "four_phonon_percent_of_heat_carrying_phonons_scattering": 12, "tunnelling_percent_of_conductivity": 22}, "structure": {"cell": {"a": 4.768, "c": 24.994}, "sites": [["Ba", "2a", 0, 0, 0], ["Ba", "4e", 0, 0, 0.1793], ["Mn", "4e", 0, 0, 0.3991], ["S", "2b", 0, 0, 0.5], ["S", "4e", 0, 0, 0.3059], ["S", "8g", 0, 0.5, 0.0916]], "relaxed_in": "r²SCAN", "starting_structure": "a calculated one from the Alexandria database"}, "ground_state": {"method": "r²SCAN", "program": "dft", "energy_above_hull_meV_per_atom": 80, "magnetic_order": "ferromagnetic", "kind_of_order_is_decided_in_this_method": false}, "notes_on_the_results": {"notes": ["The conductivity would be 13% higher without four-phonon scattering, and unchanged in the relaxation-time approximation.", "Our own correction for the longest sound waves, which phono3py's mesh samples poorly, gives 8% of the conductivity.", "The grains' walls are taken to scatter every phonon. The conductivity in grains includes 0.22 W/(m K) of tunnelling, which was calculated again with the walls' scattering added to the modes' widths. The values by axis within one grain include tunnelling.", "Tunnelling isn't calculated again for the mean values without four-phonon scattering and with one isotope of each element, but is held at 0.22 W/(m K).", "By the fitted force constants, the lowest optical mode at Γ is 45 cm⁻¹, moving the atoms mostly perpendicular to c, with 60% of its kinetic energy on Ba (60% on Ba2), 22% on S (12% on S3 and 10% on S2) and 17% on Mn; and the lowest mode of the waves that double the cell, at the zone-boundary point q = (0, 0, 1), is 22 cm⁻¹, moving the atoms mostly perpendicular to c, with 56% of its kinetic energy on Ba (29% on Ba1 and 27% on Ba2), 31% on S (19% on S3) and 13% on Mn. Under 40 cm⁻¹ the fit can be off by tens of cm⁻¹, and can hide a weak instability. A mode can be low because its atoms are heavy, so these shares needn't show which atom is held most loosely.", "At 300 K its phonons are strongly damped. Heat then also shifts their frequencies, which is left out, and can change the value by a third or more.", "A separate calculation of its harmonic spectrum, by frozen waves, found no imaginary mode at its own wavevectors.", "The remaining notes are on the crystal's structure and ground state.", "The magnetic order is undecided, since the lowest states are too close to rank with confidence."]}, "run_times": {"this_property": ["Drawing of randomly displaced supercells: 1 s on 4 vCPUs (AMD EPYC).", "r²SCAN single point, 80 runs (spin-polarised): from 14 s (36 atoms, 24 k-points) to 4.0 min (60 atoms, 48 k-points) on 16 vCPUs, summing to 94 min.", "phono3py and FourPhonon, phonon Boltzmann transport with three-phonon scattering and randomly sampled four-phonon processes, after a fit of force constants to given forces (12 atoms, 726 three-phonon q-points): 4.0 min on 16 vCPUs (Intel Xeon).", "Together these used 26 vCPU-hours."]}}